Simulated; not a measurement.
{"formula": "Pm6NiBr10", "space_group": "P-1", "property": "magnetic ground state among collinear orders", "method": {"name": "r²SCAN+rVV10", "program": "our DFT code", "known_error": "On insulators without a U in our tests, it told rightly whether a magnet has a net moment or is an antiferromagnet in 124 of 135, missed measured ordered moments by 0.4 μB on average, and gave an order to 9 of 22 that really have none. Its competing phases and elements may have used any of our builds. Put on one zero, their energies agreed within 0.13 meV per atom in nine of ten, but about one magnetic run in fifty ended in another state."}, "notes": ["Pm is calculated as trivalent, with its 4f electrons held in the core, so their moment and levels are left out. Its PAW file is pslibrary's, regenerated with an added f projector that was set by agreement with VASP."], "caution": "Some of these results are doubtful; see the notes after them.", "values": {"magnetic_order_without_4f_moments": "none", "kind_of_order_is_decided_in_this_method": true, "net_moment_without_4f_moments_μB_per_formula_unit": 0.0}, "structure": {"cell": {"a": 7.395, "b": 9.244, "c": 9.213, "alpha": 109.58, "beta": 97.38, "gamma": 106.84}, "sites": [["Pm", "2i", 0.0205, 0.6941, 0.9001], ["Pm", "2i", 0.1235, 0.0409, 0.7495], ["Pm", "2i", 0.371, 0.1437, 0.1856], ["Ni", "1a", 0, 0, 0], ["Br", "2i", 0.0902, 0.3678, 0.8216], ["Br", "2i", 0.1934, 0.726, 0.6339], ["Br", "2i", 0.2699, 0.082, 0.4626], ["Br", "2i", 0.3802, 0.4753, 0.2785], ["Br", "2i", 0.4469, 0.819, 0.0854]], "relaxed_in": "r²SCAN+rVV10", "starting_structure": "a guess, made by putting other elements into another crystal's structure, and relaxing or resizing it with learned potentials"}, "ground_state": {"method": "r²SCAN+rVV10", "program": "our DFT code", "energy_above_hull_meV_per_atom": 0}, "notes_on_the_results": {"notes": ["Going by its neighbours Nd and Sm, Pm is probably divalent in salts such as its diiodide, but is held trivalent here. So this crystal may really lie above a mixture that holds Pm²⁺.", "No lower state came from starting with parallel or opposed spins.", "In r²SCAN+rVV10, a gap as narrow as this crystal's is often half the real one, or less."]}}